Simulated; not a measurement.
{"formula": "CuGaSe2", "space_group": "P3m1", "property": "phonon spectrum", "method": {"name": "harmonic phonons by finite displacements in r²SCAN", "program": "The DFT code for the forces and phonopy 4.13 for the dynamical matrices, with our own scripts for the force constants, their interpolation and the sums", "known_error": "In our tests on crystals that r²SCAN makes metals without moments, the entropy at 298 K was typically 2% from the measured one and at worst 13% too low (13 crystals), the highest optical frequency at Γ, without any longitudinal shift, typically 4% and at worst 14% (14), and the zone's boundary wasn't tested. Those tests had phonopy's usual interpolation, and not this one, which hasn't been tested against measurement. It's least sure for the softest sound waves, which it can make too stiff or too soft, and so for the displacements, above all in layers, chains or molecules."}, "notes": ["The force constants are from frozen waves at 4 distinct wavevectors, on a superlattice that is at least 7 Å across.", "The electrons are smeared by 0.15 eV, which weakens any anomaly that comes from the Fermi surface.", "On a superlattice under 10 Å across the displacements may be off by 5% or more, since it has few of the long waves on which they rest.", "The sums over the modes are given whether or not the crystal survives to each temperature, and leave out anharmonicity, thermal expansion and the electrons' part.", "The k-points can move a metal's low modes far: in our tests a denser mesh raised one by half in one metal, and made a large imaginary one real in another.", "An instability that the Fermi surface causes between the calculated wavevectors could be missed, as could a weak one to a uniform strain.", "The Debye temperature is that of a Debye spectrum with the same mean frequency, and can lie far from the usual one, which rests on the sound waves.", "The remaining notes are on the crystal's structure and ground state.", "r²SCAN puts Cu's and Ag's filled d levels too high, so such a compound's gap is typically 0.6 to 1.1 eV too narrow, and can close."], "caution": "Some of these results are doubtful; see the notes after them.", "values": {"has_imaginary_modes": false, "highest_frequency_cm-1": 285, "optical_frequencies_at_gamma_cm-1": [47, 47, 120, 182, 182, 192, 204, 204, 277], "frequencies_at_zone_boundary_cm-1": {"A": [37, 37, 44, 44, 99, 106, 175, 182, 182, 204, 204, 285], "M": [41, 73, 75, 86, 139, 152, 172, 172, 205, 209, 216, 272], "L": [46, 65, 71, 78, 143, 156, 172, 175, 204, 209, 216, 274]}, "dispersion_cm-1": {"(ζ, 0, 0)": {"ζ = 0": [0, 0, 0, 47, 47, 120, 182, 182, 192, 204, 204, 277], "ζ = 1/8*": [23, 24, 51, 53, 68, 122, 180, 181, 194, 205, 206, 276], "ζ = 1/4*": [37, 45, 64, 86, 102, 131, 174, 178, 200, 207, 210, 274], "ζ = 3/8*": [41, 62, 73, 91, 130, 147, 170, 174, 204, 209, 214, 272], "ζ = 1/2": [41, 73, 75, 86, 139, 152, 172, 172, 205, 209, 216, 272]}, "(ζ, ζ, 0)": {"ζ = 0": [0, 0, 0, 47, 47, 120, 182, 182, 192, 204, 204, 277], "ζ = 1/6*": [48, 51, 74, 90, 106, 135, 171, 180, 199, 205, 214, 273], "ζ = 1/4*": [65, 66, 86, 104, 125, 150, 166, 182, 198, 199, 224, 271], "ζ = 1/3*": [71, 74, 83, 123, 125, 151, 166, 186, 190, 195, 228, 270], "ζ = 1/2": [41, 73, 75, 86, 139, 152, 172, 172, 205, 209, 216, 272]}, "(0, 0, ζ)": {"ζ = 0": [0, 0, 0, 47, 47, 120, 182, 182, 192, 204, 204, 277], "ζ = 1/8*": [13, 13, 31, 47, 47, 120, 182, 182, 190, 204, 204, 278], "ζ = 1/4*": [24, 24, 47, 47, 59, 119, 182, 182, 184, 204, 204, 281], "ζ = 3/8*": [33, 33, 45, 45, 84, 114, 178, 182, 182, 204, 204, 284], "ζ = 1/2": [37, 37, 44, 44, 99, 106, 175, 182, 182, 204, 204, 285]}}, "density_of_states": {"bin_width_cm-1": 20, "percent_of_modes": [0, 2, 10, 14, 7, 4, 8, 5, 14, 9, 16, 3, 0, 8, 0]}, "mean_frequency_cm-1": 147, "mean_frequency_by_element_cm-1": {"Cu": 124, "Ga": 158, "Se": 153}, "debye_temperature_of_the_mean_frequency_K": 283, "widest_gap_cm-1": 42, "branch_groups": [{"branches": 6, "range_cm-1": [0, 159], "kinetic_energy_percent": {"Se": 41, "Cu": 36, "Ga": 23}}, {"branches": 5, "range_cm-1": [165, 228], "kinetic_energy_percent": {"Se": 63, "Ga": 20, "Cu": 17}}, {"branches": 1, "range_cm-1": [270, 285], "kinetic_energy_percent": {"Ga": 58, "Se": 42}}], "zero_point_energy_meV_per_atom": 27.4, "vibrational_free_energy_meV_per_atom": {"50 K": 27, "100 K": 21, "200 K": -1, "298 K": -35, "600 K": -182, "1000 K": -436}, "vibrational_entropy_J_per_K_mol_atoms": {"50 K": 5.3, "100 K": 14.3, "200 K": 28.3, "298 K": 37.5, "600 K": 54.5, "1000 K": 67.1}, "isochoric_heat_capacity_J_per_K_mol_atoms": {"50 K": 9.0, "100 K": 17.1, "200 K": 22.4, "298 K": 23.7, "600 K": 24.6, "1000 K": 24.8}, "isochoric_specific_heat_at_298_K_J_per_g_K": 0.326, "mean_on_site_force_constant_N_per_m": {"Cu": 73, "Ga": 126, "Se": 130}, "rms_displacement_along_one_axis_at_298_K_Å": {"Cu": 0.136, "Ga": 0.105, "Se": 0.104}, "rms_displacement_along_one_axis_at_0_K_Å": {"Cu": 0.054, "Ga": 0.045, "Se": 0.043}, "rms_displacement_by_axis_at_298_K_Å": {"Cu": {"c": 0.139, "perpendicular to c": 0.135}, "Ga": {"c": 0.1, "perpendicular to c": 0.107}, "Se": {"c": 0.097, "perpendicular to c": 0.108}}}, "measured": ["Measured on CuGaSe2 (chalcopyrite, I-42d): Debye temperature 275 K.", "Measured on CuGaSe2 (I-42d): Debye temperature 262 K (calorimetric, specific heat).", "Measured on CuGaSe2 (chalcopyrite, I-42d): highest zone-centre phonon 273 cm⁻¹ (single crystal, E mode, Raman).", "Measured on CuGaSe2 (I-42d): highest zone-centre phonon 257 cm⁻¹ (polarised infrared reflectivity)."], "structure": {"cell": {"a": 3.965, "c": 6.497}, "sites": [["Cu", "1a", 0, 0, 0], ["Ga", "1b", "1/3", "2/3", 0.4552], ["Se", "1a", 0, 0, 0.621], ["Se", "1b", "1/3", "2/3", 0.0953]], "relaxed_in": "r²SCAN", "starting_structure": "a calculated one from the Alexandria database"}, "ground_state": {"method": "r²SCAN", "program": "dft", "energy_above_hull_meV_per_atom": 92, "magnetic_order": "none"}, "notes_on_the_results": {"notes": ["For the interpolation, each force constant is shared among its pair's periodic images, with weights that fall as the seventh power of their distance, and the shares are then adjusted to meet Born and Huang's conditions of rotational invariance and zero stress. That leaves the modes at the superlattice's own wavevectors as they were calculated.", "The zone's boundary is listed only where a wave doubles the cell. The softest mode there has 51% of its kinetic energy on Se, 37% on Cu and 12% on Ga, and moves the atoms mostly perpendicular to c.", "It's calculated as a metal, without LO–TO splitting, so if the real crystal has a gap, the top of each band of modes may be too low.", "The dispersion's lines are in the reciprocal axes of the conventional cell, and run from Γ up to the wave that doubles the primitive cell. A point with * is interpolated, which is least sure for the lowest branches, and can make a real mode imaginary, or an imaginary one real. On a superlattice under 10 Å across, a low mode with * can be off by half or more, as one was in our test of HfVGe.", "The remaining notes are on the crystal's structure and ground state.", "The crystal lies 92 meV per atom above another structure of this formula, a measured one (COD 1563485) in space group I-42d."]}, "run_times": {"this_property": ["r²SCAN single point (4 atoms, 1,944 k-points): 40 s on 4 vCPUs (AMD EPYC).", "r²SCAN single point, 28 runs: from 21 s (4 atoms, 1,944 k-points) to 56 s (8 atoms, 972 k-points) on 16 vCPUs (AMD EPYC), summing to 19 min.", "phonopy, phonon spectrum and thermal properties from given force constants (4 atoms): 1 s on 4 vCPUs (Intel Xeon).", "phonopy, phonon spectrum and thermal properties from given force constants (4 atoms): 1 s on 1 vCPU (Intel Xeon).", "phonopy, phonon density of states from given force constants (4 atoms): 1 s on 1 vCPU (Intel Xeon).", "phonopy, phonon dispersion from given force constants (4 atoms): 1 s on 1 vCPU (Intel Xeon).", "Together these used 5.1 vCPU-hours."]}}